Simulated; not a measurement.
{"formula": "InAs", "crystal": "InAs", "space_group": "F-43m", "property": "how much a point defect lowers the lattice thermal conductivity", "of": {"defect": "Li between the atoms", "charge": 1, "unpaired_electrons": 0, "masses_amu": {"Li": 6.9}, "1e20_per_cm3_as_percent_of_the_atoms": 0.29}, "series": ["Defects between the atoms in InAs, at a charge of +1, as scatterers of heat", "Li between the atoms in InAs, at each charge, as a scatterer of heat", "Li between the atoms in different crystals, at a charge of +1, as a scatterer of heat"], "method": {"programs": "VASP 6.6.1 for the forces, phono3py 4.13 for three-phonon scattering and the Boltzmann equation, FourPhonon 1.3 for four-phonon scattering, and our own scripts for the sum over the three lowest branches, isotope scattering (by Tamura's formula), relaxations, force constants and T-matrix", "steps": ["The defect's spin and starting structure were taken from a separate search of ours in VASP, among several structures. By that search's energies in r²SCAN+rVV10, set against HSE06's band edges, this is its stable charge for Fermi levels from 0 to 0.42 eV above the valence-band top, in a gap of 0.43 eV.", "It was relaxed in r²SCAN in supercells of 64 and 216 sites, and from r²SCAN's structure in HSE06 and in PBEsol in 64, each at that method's own lattice constants, in a uniform background charge. Since one k-point can distort a defect in the small supercell, r²SCAN relaxed it there with 4 symmetric ones, and the force that one alone then leaves was taken out of the other two methods' relaxations. Its distances and stretching constants are given for the large supercell in r²SCAN, and for the small one in the other two.", "In each of those, force constants were calculated for the guest and its first neighbours, and for any far-moved or spin-bearing atoms and their neighbours, by moves of ±0.02 Å, with symmetry used for equivalent atoms. HSE06 and PBEsol take the change from the small supercell to the large one from r²SCAN. Further out, to about 12 Å, the change in the force constants comes from the defect's strain and the pure crystal's third-order constants.", "Each phonon's rate of scattering is the T-matrix's, which holds to all orders for one defect in an endless crystal (after Mingo and others, 2010). It's averaged over the defect's orientations, multiplied by the concentration, and added to the phonon's other rates. A rate that is given for a frequency is a weighted mean over the phonons within about 12% of it, each scaled to it as the fourth power (or within about 20% and as the square, for the pure crystal's). So near a sharp resonance it can be far from the rate at that very frequency. Mass and bonds interfere, so their separate parts don't add up to the whole. A resonance here is a frequency at which one scattering channel's phase shift rises through an odd multiple of π/2, where that channel scatters as strongly as it can. It may be sharp or very broad, and is counted only if the shift goes on by at least 0.1π before it falls back. The shifts are found with the crystal's spectrum smoothed over about 0.2% of its highest frequency, so a resonance that needs a sharper feature of that spectrum, such as a flat band's edge, isn't counted. In 200 tests on coarser grids of frequencies and wavevectors, 96% gave the same result within 3%. In the others the lowest resonance moved by up to 60%, or was found on only one grid.", "The pure crystal was relaxed in each method, at 0 K and with no thermal expansion. HSE06's was relaxed in r²SCAN with the hybrid's change in the forces and stress added, as found in a supercell of 64 atoms.", "Its harmonic force constants come from moving each atom by ±0.02 Å, in r²SCAN in a supercell of 216 atoms. HSE06's and PBEsol's are those, plus the method's own difference from r²SCAN in 64 atoms. Each supercell has one k-point, away from Γ, and a cutoff of 420 eV. The host's In has its d shell in the PAW core. The dipoles' long-range part has VASP's Born charges in PBEsol, and the electronic permittivity in HSE06 from our DFT code. It's multiplied by 1.01 in HSE06 and 0.86 in PBEsol, as fitted to their distant force constants.", "Its third- and fourth-order constants were fitted to the forces in small, randomly shaken supercells, in r²SCAN and in PBEsol. HSE06 has no fit of its own. It takes r²SCAN's, with the third order multiplied by 1.03, the ratio of the two methods' cubic forces in one shaken supercell.", "The conductivity is the lattice's alone, with three-phonon, four-phonon and natural isotope scattering, and is a mean over directions unless one is named. Relaxation times were summed over a mesh of 29,791 wavevectors, except in the three lowest branches, which our own script summed over 6,000 distinct ones that crowd towards Γ. There the three- and four-phonon rates are interpolated, with the three-phonon ones near Γ calculated on meshes two and four times as fine. For longer waves than were calculated, both are taken to fall as the square of the frequency. What the full solution of the Boltzmann equation adds to the relaxation times' result was taken from a mesh of 9,261 wavevectors, and the tunnelling between branches was added."], "known_error": "This method missed our pass mark against measurements at 300 K. For 11 impurities that give few free carriers, r²SCAN's added thermal resistivity is typically off by a factor of 1.6, either way, where the mark was 1.5. The worst three are off by 2.5 to 3, and the conductivity itself typically by 22%. Of 21 pairs of their samples that differ clearly, 15 are in the right order. A twelfth impurity gave no result. No interstitial is in that check. It's much worse for dopants that give free carriers. For five in Si, 3C-SiC and GaN, the measured added resistivity is typically four times r²SCAN's, and can be far more, probably because the carriers' own scattering is left out. So these values aren't those of a crystal with that many free carriers. The change in the force constants is cut off beyond the nearest atoms, in every method alike. Against r²SCAN's own forces for a frozen sound wave, on ten dopants, that put the bonds' part of the scattering off by about 10% in the middle of the acoustic band, and by a typical factor of 1.5 (2.7 at worst) at the lowest frequencies tested, either way. Against published calculations of 12 defects, r²SCAN's added resistivity is within 40% for nine. For three shallow dopants it's about two to four times smaller than theirs, which we haven't explained."}, "results": {"r²SCAN": {"mean_conductivity_at_300_K_without_free_carriers_W_per_m_K": {"pure": 25.3, "1e17 per cm³": 25.3, "1e18 per cm³": 25.2, "1e19 per cm³": 24.7, "1e20 per cm³": 21.0, "1e21 per cm³": 13.1}, "defects_per_cm3_that_lower_it_by": {"a tenth": 4.8e+19, "half": "over 1e21"}, "with_1e20_defects_per_cm3": {"fall_at_300_K_percent": 17, "added_thermal_resistivity_at_300_K_m_K_per_kW": 8.1, "conductivity_at_300_K_with_part_of_the_scattering_W_per_m_K": {"the change of the bonds alone, as if the guest had no mass": 21.0}, "other_conductivities_W_per_m_K": {"at 200 K": {"pure": 42.9, "with_defects": 32.4}, "at 400 K": {"pure": 17.5, "with_defects": 15.3}, "at 600 K": {"pure": 10.3, "with_defects": 9.53}, "with boundaries that limit free paths to 20 nm, at 300 K": {"pure": 3.37, "with_defects": 2.92}, "with boundaries that limit free paths to 100 nm, at 300 K": {"pure": 7.73, "with_defects": 6.32}, "with boundaries that limit free paths to 1000 nm, at 300 K": {"pure": 16.4, "with_defects": 13.1}}, "below_which_half_of_the_heat_is_carried_by_relaxation_times_at_300_K": {"frequency_THz": {"pure": 1.1}, "free_path_nm": {"pure": 420}}, "mean_scattering_rates_of_phonons_at_300_K_per_ns": {"0.5 THz": {"by_the_defects": 0.023, "by_their_bonds_alone": 0.022, "in_the_pure_crystal": 2.8}, "1 THz": {"by_the_defects": 0.79, "by_their_bonds_alone": 0.79, "in_the_pure_crystal": 5.0}, "1.5 THz": {"by_the_defects": 17, "by_their_bonds_alone": 17, "in_the_pure_crystal": 29}, "2 THz": {"by_the_defects": 40, "by_their_bonds_alone": 40, "in_the_pure_crystal": 100}}}, "lowest_resonance": {"frequency_THz": 2.3}, "the_guest's_neighbours": [{"to": "4 As", "distance_Å": 2.65, "stretching_constant_eV_per_Å2": 1.1}, {"to": "6 In", "distance_Å": 3.14, "stretching_constant_eV_per_Å2": 0.8}], "principal_stiffnesses_against_moving_that_atom_alone_eV_per_Å2": {"Li": [2.2, 2.2, 2.2]}}, "HSE06": {"mean_conductivity_at_300_K_without_free_carriers_W_per_m_K": {"pure": 28.4, "1e17 per cm³": 28.4, "1e18 per cm³": 28.4, "1e19 per cm³": 27.8, "1e20 per cm³": 23.9, "1e21 per cm³": 14.8}, "defects_per_cm3_that_lower_it_by": {"a tenth": 5.3e+19, "half": "over 1e21"}, "with_1e20_defects_per_cm3": {"fall_at_300_K_percent": 16, "added_thermal_resistivity_at_300_K_m_K_per_kW": 6.7, "conductivity_at_300_K_with_part_of_the_scattering_W_per_m_K": {"the change of the bonds alone, as if the guest had no mass": 23.9}, "other_conductivities_W_per_m_K": {"at 200 K": {"pure": 47.7, "with_defects": 36.8}, "at 400 K": {"pure": 19.9, "with_defects": 17.5}, "at 600 K": {"pure": 11.9, "with_defects": 11.0}, "with boundaries that limit free paths to 20 nm, at 300 K": {"pure": 3.5, "with_defects": 3.05}, "with boundaries that limit free paths to 100 nm, at 300 K": {"pure": 8.21, "with_defects": 6.82}, "with boundaries that limit free paths to 1000 nm, at 300 K": {"pure": 18.0, "with_defects": 14.6}}, "below_which_half_of_the_heat_is_carried_by_relaxation_times_at_300_K": {"frequency_THz": {"pure": 1.1}, "free_path_nm": {"pure": 470}}, "mean_scattering_rates_of_phonons_at_300_K_per_ns": {"0.5 THz": {"by_the_defects": 0.018, "by_their_bonds_alone": 0.017, "in_the_pure_crystal": 2.5}, "1 THz": {"by_the_defects": 0.57, "by_their_bonds_alone": 0.56, "in_the_pure_crystal": 4.1}, "1.5 THz": {"by_the_defects": 11, "by_their_bonds_alone": 11, "in_the_pure_crystal": 23}, "2 THz": {"in_the_pure_crystal": 88}}}, "lowest_resonance": {"frequency_THz": 2.4}, "the_guest's_neighbours": [{"to": "4 As", "distance_Å": 2.64, "stretching_constant_eV_per_Å2": 1.1}, {"to": "6 In", "distance_Å": 3.12, "stretching_constant_eV_per_Å2": 0.8}], "principal_stiffnesses_against_moving_that_atom_alone_eV_per_Å2": {"Li": [2.2, 2.2, 2.2]}}, "PBEsol": {"mean_conductivity_at_300_K_without_free_carriers_W_per_m_K": {"pure": 21.6, "1e17 per cm³": 21.6, "1e18 per cm³": 21.5, "1e19 per cm³": 20.9, "1e20 per cm³": 17.6, "1e21 per cm³": 11.1}, "defects_per_cm3_that_lower_it_by": {"a tenth": 4.2e+19, "half": "over 1e21"}, "with_1e20_defects_per_cm3": {"fall_at_300_K_percent": 18, "added_thermal_resistivity_at_300_K_m_K_per_kW": 10, "conductivity_at_300_K_with_part_of_the_scattering_W_per_m_K": {"the change of the bonds alone, as if the guest had no mass": 17.6}, "other_conductivities_W_per_m_K": {"at 200 K": {"pure": 37.1, "with_defects": 27.4}, "at 400 K": {"pure": 14.6, "with_defects": 12.6}, "at 600 K": {"pure": 8.51, "with_defects": 7.81}, "with boundaries that limit free paths to 20 nm, at 300 K": {"pure": 3.21, "with_defects": 2.71}, "with boundaries that limit free paths to 100 nm, at 300 K": {"pure": 7.06, "with_defects": 5.58}, "with boundaries that limit free paths to 1000 nm, at 300 K": {"pure": 14.2, "with_defects": 11.1}}, "below_which_half_of_the_heat_is_carried_by_relaxation_times_at_300_K": {"frequency_THz": {"pure": 1.0}, "free_path_nm": {"pure": 360}}, "mean_scattering_rates_of_phonons_at_300_K_per_ns": {"0.5 THz": {"in_the_pure_crystal": 3.2}, "1 THz": {"in_the_pure_crystal": 7.5}, "1.5 THz": {"in_the_pure_crystal": 40}, "2 THz": {"in_the_pure_crystal": 110}}}, "lowest_resonance": {"frequency_THz": 2.2}, "the_guest's_neighbours": [{"to": "4 As", "distance_Å": 2.65, "stretching_constant_eV_per_Å2": 1.0}, {"to": "6 In", "distance_Å": 3.13, "stretching_constant_eV_per_Å2": 0.8}], "principal_stiffnesses_against_moving_that_atom_alone_eV_per_Å2": {"Li": [2.0, 2.0, 2.0]}}}, "structure": {"host": {"cell_in_Å": {"r²SCAN": {"a": 6.131}, "HSE06": {"a": 6.109}, "PBEsol": {"a": 6.123}}, "sites_in_r²SCAN": [["In", "4a", 0.0, 0.0, 0.0], ["As", "4c", 0.25, 0.25, 0.25]], "starting_structure": "a measured one from the Crystallography Open Database"}, "the_guest's_place_in_r²SCAN_as_fractions_of_the_cell": [0.499, 0.999, 0.001], "nearby_atoms_in_r²SCAN_in_Å_from_the_guest_with_x_along_a_and_y_in_the_plane_of_a_and_b": [["Li", 0.0, 0.0, 0.0], ["As", -1.52, 1.53, 1.52], ["As", 1.53, -1.52, 1.52], ["As", -1.52, -1.52, -1.53], ["As", 1.53, 1.53, -1.53], ["In", -3.14, 0.0, 0.0], ["In", 0.0, 0.0, 3.14], ["In", 0.0, -3.14, 0.0], ["In", 0.0, 3.15, 0.0], ["In", 3.15, 0.0, 0.0], ["In", 0.0, 0.0, -3.15]]}, "notes": {"on all the methods": ["These values are for this defect alone, spread at random, with no clusters or precipitates. The higher concentrations may be far more than the crystal can dissolve.", "A charged defect comes with free carriers or with other defects that balance its charge, and their own scattering is left out, as is any heat that carriers conduct. For a shallow dopant, the free carriers can scatter more than the dopant does.", "The charge's pull on the ions is included only within the supercell. In 16 tests in r²SCAN, carrying it on to 11 Å by Coulomb's law typically raised the added resistivity by about 10% (from −4 to +21%), so it's probably a little low here, unless other charges screen that pull. The rates at the lowest frequencies typically rose by half, and at most nearly threefold, while some others fell. In 56 more tests it moved the lowest resonance by over 10% in about a tenth, and at most by a factor of two.", "Spin–orbit coupling is left out.", "In r²SCAN, the added resistivity at 1e20 per cm³ changes by 1.6% without the finest mesh of wavevectors, by relaxation times.", "The pure crystal's band gap closes, or nearly so, at Γ in r²SCAN and PBEsol. The supercells' k-points avoid Γ, and have a gap.", "The pure crystal's own force constants and scattering rates were calculated once beforehand, in 125 core-hours, which the runs below leave out.", "VASP prints its BRMIX warning once in a charged cell's first, rough run, since that starts from neutral atoms' density. That one is harmless."]}, "run_times": ["r²SCAN relaxation in VASP, 2 runs (65 to 217 atoms): 531 to 1,001 s each on 32 vCPUs (AMD EPYC).", "r²SCAN relaxation in VASP (65 atoms): 95 s on 16 vCPUs (AMD EPYC).", "r²SCAN force constants in VASP (65 atoms): 742 s on 16 vCPUs (AMD EPYC).", "the change in the force constants, and the supercell's stability, 4 runs: 1 to 3 s each on 4 vCPUs (Intel Xeon).", "r²SCAN force constants in VASP, 3 runs (217 atoms): 1,231 to 1,381 s each on 32 vCPUs (AMD EPYC, Intel Xeon).", "the T-matrix, and the Boltzmann equation in phono3py, 3 runs: 364 to 387 s each on 16 vCPUs (AMD EPYC, Intel Xeon).", "the scattering's phase shifts, for any resonances, 3 runs: 84 to 110 s each on 16 vCPUs (AMD EPYC).", "HSE06 relaxation in VASP (65 atoms): 381 s on 16 vCPUs (Intel Xeon).", "HSE06 force constants in VASP (65 atoms): 2,207 s on 16 vCPUs (Intel Xeon).", "PBEsol relaxation in VASP (65 atoms): 83 s on 16 vCPUs (Intel Xeon).", "PBEsol force constants in VASP (65 atoms): 450 s on 16 vCPUs (AMD EPYC)."]}